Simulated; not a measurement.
{"formula": "NiRh6Pt", "space_group": "C2/m", "property": "orbital make-up of the electronic states", "method": {"name": "r²SCAN, with Löwdin's projections of the states", "program": "our DFT code", "known_error": "In our tests on 61 crystals, our DFT code and VASP agreed within 0.05 eV on a centre and 1 point on a share nine times in ten, but another choice of orbitals often changes a share by 10 to 60% of itself, and typically moves a centre by 0.1 eV, or by 0.3 for an early metal's d and 0.7 for a metal's p."}, "notes": ["Our DFT code projects the states on free atoms' orbitals, made orthogonal by Löwdin's method, and our own script averages over energy, so counts and shares are approximate.", "A shell's centre is the mean energy of the middle 80% of its filled states, over all its element's atoms, and its marks are the means around their 10% and 90% points. Its count includes its share of the bonds, so a formally empty shell has one too.", "Energies are from the Fermi level, and states are counted down to −12 eV. A shell may have gaps between its marks, so its centre is a mean and needn't be a level. Weight in a distant band can pull a mark far out, and the centre too.", "Densities of states are of both spins, and are converged to about 5%, except beside narrow peaks and in dips. Those at the Fermi level are averaged over about 0.1 eV, so beside a steep edge they take in its tail.", "The rest of the states lies in shells that aren't named, such as most elements' outer s, or in no orbital, as between the atoms. Most metals' empty p shells aren't projected on, so their neighbours' counts and shares take in part of that weight.", "These states are calculated without spin–orbit coupling, which would split Pt 5d.", "The remaining notes are on the crystal's structure and ground state.", "r²SCAN can give a metal moments that are too large, or that the real one lacks, and can choose the wrong order."], "structure": {"cell": {"a": 8.48, "b": 3.789, "c": 7.576, "beta": 116.53}, "sites": [["Ni", "2a", 0, 0, 0], ["Rh", "4i", 0.2457, 0, 0.3677], ["Rh", "4i", 0.2526, 0, 0.8807], ["Rh", "4i", 0.5002, 0, 0.7554], ["Pt", "2c", 0, 0, 0.5]], "relaxed_in": "r²SCAN", "starting_structure": "a calculated one from the Alexandria database"}, "values": {"filled_shells": {"Ni 3d": {"electrons_per_atom": 8.7, "centre_eV": -2.18, "lower_mark_eV": -4.2, "upper_mark_eV": -0.6}, "Rh 4d": {"electrons_per_atom": 8.2, "centre_eV": -3.04, "lower_mark_eV": -5.6, "upper_mark_eV": -0.7}, "Pt 5d": {"electrons_per_atom": 8.8, "centre_eV": -4.03, "lower_mark_eV": -6.0, "upper_mark_eV": -1.1}}, "states_at_the_fermi_level_per_eV_per_atom": 1.29, "mean_states_per_eV_per_atom_in_ranges_from_the_fermi_level": {"−1.5 to 0 eV": 1.38, "−0.3 to 0 eV": 1.23, "0 to 0.3 eV": 1.36, "0 to 1.5 eV": 0.94}, "shares_at_the_fermi_level_percent": {"Rh 4d": 73, "Ni 3d": 12, "Pt 5d": 10, "the rest": 5}, "states_at_the_fermi_level_per_eV_per_atom_of_its_element": {"Ni 3d": 1.29, "Rh 4d": 1.26, "Pt 5d": 1.01}}, "ground_state": {"method": "r²SCAN", "program": "our DFT code", "energy_above_hull_meV_per_atom": 37, "magnetic_order": "antiferromagnetic"}, "notes_on_the_results": {"notes": ["Within 1.5 eV of the Fermi level the density of states, per eV and atom and averaged over about 0.1 eV, is highest (1.64) at +0.45 eV. Within 1.5 eV of the Fermi level it is lowest (0.24) at the upper end of that range."]}, "run_times": {"this_property": ["Our DFT code, r²SCAN single point with density of states (16 atoms, 300 k-points, 1,805-point k-mesh for the density of states, spin-polarised): 4.1 min on 16 vCPUs (Intel Xeon)."]}}